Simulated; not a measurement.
{"material": "amorphous SiO₂/largely crystalline HfO₂ with an oxide layer of 75% Sn and 25% Na", "family": "dipole layers between amorphous silica and largely crystalline hafnia", "design": {"dopant": "Na", "codopant": "Sn", "share": 75}, "added_cations_1e14_per_cm2": {"Na": 1.81, "Sn": 5.44}, "method": "Learned potentials made this structure. NEP89 quenched the two films, and PET-MAD relaxed them, and then, with every mass set to 25 u, melted the middle of the stack at 5000 K, held it at 3200 K for 4.5 ps, cooled it to 1400 K in 9 ps and then to 100 K, and relaxed it. r²SCAN at 500 eV (PAW, Γ point, dipole correction) then relaxed it for up to 12 steps, towards 0.12 eV/Å. Atoms tagged 0 stayed where the potentials put them, and those tagged 2 moved as one body. The undoped stacks' and crystalline oxides' values were calculated beforehand in the DFT code, with the same PAW files. A threshold shift is the vacuum step of a blank, which is the same stack with a layer of HfO₂, less this stack's.", "check_against_measurements": "This method missed its check: for six elements, differences between mean shifts were 0.32 V off, where 0.25 was allowed and predicting no change gives 0.44. That supports a large change's direction, and not its size. The other quantities are unchecked. No measured shift was compared for Na. No measured shift was compared for Sn.", "limits": "There is no silicon channel, gate metal or fixed charge, and the layer was put at the interface by hand. The potentials have no explicit long-range electrostatics. PET-MAD's energies favour large dipoles more than r²SCAN's do, so it probably exaggerates differences between layers. The slab's free faces can set its gap. The melt's height is fixed by an assumed volume for each oxide, which the added thickness mostly repeats.", "note": "This is one small glass. Its step scatters from glass to glass by 0.6 to 1.2 V, depending on the layer, so only the mean of many is a prediction. A state's shares are as the DFT code divides it among the atoms, and another division would give other shares.", "zero_of_the_shifts": "The blank only adds HfO₂ to HfO₂, which should shift nothing, yet its vacuum step lies 0.26 ± 0.05 V from that of the stack with no layer, for an unknown cause. So the zero of these shifts is unsure by about that much, and those from the blank were mostly more negative than the measured ones.", "threshold_shift_of_all_cells_V": {"mean": -0.454, "standard_error": 0.077, "cells": 123, "mean_from_the_stack_with_no_layer": -0.196}, "r2SCAN": {"vacuum_step_hafnia_less_silica_eV": -1.643, "slab_gap_eV": 1.96, "highest_filled_state_shares": {"Si": 0.05, "O": 0.94, "Hf": 0.0, "Na": 0.01, "Sn": 0.0}, "lowest_empty_state_shares": {"Si": 0.03, "O": 0.59, "Hf": 0.03, "Na": 0.01, "Sn": 0.34}, "threshold_shift_V": -0.759, "largest_force_left_eV_per_angstrom": 1.353, "dopants": {"Na": {"effective_coordination_number": 3.93, "oxygen_bond_angstrom": 2.379, "share_of_its_oxygens_on_Si": 0.89, "share_of_its_oxygens_on_Hf": 0.0}, "Sn": {"effective_coordination_number": 5.04, "oxygen_bond_angstrom": 2.037, "share_of_its_oxygens_on_Si": 0.42, "share_of_its_oxygens_on_Hf": 0.58}}, "Si_O_Si_bridges": 42, "oxygens_on_one_Si": 12, "O_O_bonds": 0}, "structure_from_the_learned_potentials": {"cell_angstrom": [10.5, 10.5, 29.0], "elements": "Si O O O O O Si Si Si O O Si O O O O Si O Si O O Si Si O O O Si O O Si O O Si Si O Si O Si O O Si Si Si O O O O O Si O O O O O O O O O Si O O O Si O Si O Si O O O Si O Hf Hf Hf O O O O O O O O O O O O Hf Hf Hf O O Hf Hf Hf O Hf Hf O Hf Hf O O O O O Hf O O O Hf Hf O Hf O O O Hf O Hf O O O O O O O O Hf O O O O O O Hf Hf Hf O Hf O O O O O Na O Sn O O O O Sn O O O Sn Sn Sn O O Na Sn O O", "tags": "111000101110100101011000000101000111100011001001010100101011011010010101222211222112211111121122212121211122111121112212211112222212212122211122111111111111111111111", "positions_angstrom": [[9.839, 6.63, 10.795], [9.052, 5.505, 9.908], [3.199, 9.138, 12.038], [1.648, 9.165, 5.641], [3.771, 7.743, 5.263], [7.476, 1.032, 5.904], [0.546, 3.356, 13.513], [8.667, 5.42, 8.317], [5.65, 5.12, 14.659], [7.446, 8.617, 14.198], [6.58, 4.039, 10.607], [5.131, 8.196, 6.05], [0.829, 10.073, 17.98], [7.151, 5.95, 8.197], [3.136, 3.356, 7.206], [7.827, 9.584, 9.51], [9.757, 3.975, 6.295], [6.015, 10.468, 16.3], [4.71, 3.02, 7.178], [4.831, 2.249, 11.513], [1.9, 4.173, 9.507], [0.182, 9.459, 6.257], [2.316, 7.725, 5.959], [6.136, 0.165, 7.926], [9.752, 8.157, 5.92], [8.655, 4.036, 7.483], [6.038, 0.501, 6.367], [5.603, 8.144, 12.111], [9.465, 2.635, 5.49], [1.577, 4.647, 11.025], [4.958, 1.707, 6.24], [1.26, 6.576, 5.54], [10.224, 6.617, 6.105], [4.465, 8.669, 11.073], [0.639, 3.582, 11.873], [5.84, 2.738, 10.217], [7.985, 2.121, 18.16], [5.891, 5.716, 7.208], [1.317, 1.88, 8.508], [0.708, 3.971, 7.012], [6.484, 10.49, 9.471], [2.79, 5.347, 13.528], [0.189, 0.71, 8.667], [9.818, 6.382, 7.676], [9.853, 8.096, 10.124], [0.458, 9.828, 7.833], [9.933, 0.17, 5.541], [6.821, 1.409, 10.131], [9.016, 1.282, 6.258], [1.528, 4.514, 14.137], [6.062, 6.858, 6.034], [10.274, 0.24, 10.136], [9.345, 1.273, 7.878], [4.539, 5.926, 8.1], [3.802, 7.645, 9.977], [2.402, 7.455, 7.57], [9.086, 6.736, 12.261], [9.585, 5.311, 5.367], [5.983, 7.992, 13.702], [2.906, 4.867, 11.961], [4.741, 8.423, 7.621], [5.18, 9.858, 10.25], [2.226, 8.481, 13.209], [5.104, 2.772, 8.723], [9.167, 9.544, 10.413], [5.697, 9.625, 5.544], [1.774, 3.389, 8.077], [0.853, 6.086, 10.964], [5.662, 4.224, 6.609], [4.043, 4.967, 14.468], [3.788, 7.325, 8.376], [8.73, 9.741, 11.929], [4.422, 4.52, 23.297], [7.922, 9.773, 23.315], [6.172, 1.856, 22.2], [7.922, 0.741, 21.923], [2.647, 9.881, 19.833], [4.837, 8.569, 14.658], [6.174, 8.478, 23.684], [4.423, 3.267, 21.712], [7.926, 8.522, 21.73], [9.7, 1.305, 16.179], [4.242, 4.751, 18.07], [6.17, 5.668, 23.73], [6.169, 0.422, 23.736], [4.508, 1.855, 18.148], [6.218, 2.148, 20.068], [2.658, 5.978, 18.545], [4.355, 8.708, 19.482], [5.991, 6.065, 18.046], [9.722, 9.712, 14.824], [4.422, 0.74, 21.915], [9.794, 6.052, 18.369], [0.952, 3.477, 19.619], [4.422, 9.774, 23.312], [0.922, 0.741, 21.916], [0.922, 4.522, 23.302], [7.967, 3.433, 19.68], [4.424, 8.52, 21.729], [7.788, 0.18, 15.28], [7.92, 4.52, 23.301], [2.668, 7.356, 20.064], [2.672, 0.424, 23.733], [4.263, 1.081, 14.119], [9.616, 9.829, 19.862], [0.89, 2.08, 18.192], [2.674, 7.11, 22.209], [9.668, 3.228, 23.676], [9.687, 2.09, 20.094], [9.659, 7.341, 20.029], [4.446, 3.381, 19.562], [0.889, 8.733, 19.583], [9.675, 8.48, 23.686], [7.875, 8.625, 19.491], [1.018, 4.841, 18.064], [3.862, 9.775, 17.63], [7.923, 5.996, 21.917], [9.671, 1.859, 22.204], [6.084, 9.859, 19.453], [9.674, 7.111, 22.21], [2.674, 5.669, 23.73], [2.711, 2.129, 20.006], [8.092, 10.071, 17.824], [6.38, 4.62, 19.385], [2.676, 4.62, 20.013], [2.673, 3.229, 23.668], [0.917, 3.268, 21.718], [9.673, 0.424, 23.737], [2.672, 1.857, 22.199], [7.922, 3.268, 21.715], [2.467, 0.924, 16.218], [9.672, 5.669, 23.73], [0.924, 5.993, 21.916], [9.63, 4.645, 19.806], [0.922, 8.519, 21.728], [9.717, 0.785, 18.443], [0.922, 9.775, 23.311], [6.173, 7.111, 22.209], [6.171, 3.226, 23.669], [2.584, 0.795, 18.33], [2.269, 9.501, 14.528], [7.913, 7.079, 18.099], [4.423, 5.993, 21.912], [2.672, 8.481, 23.682], [0.712, 8.531, 12.724], [2.851, 1.135, 12.229], [9.587, 3.6, 14.187], [5.749, 2.051, 13.29], [4.343, 7.246, 18.053], [6.113, 5.387, 16.172], [0.931, 7.309, 18.112], [2.632, 6.959, 13.579], [0.839, 0.428, 15.198], [1.032, 1.814, 13.756], [6.185, 6.38, 13.78], [6.126, 7.402, 19.992], [9.298, 8.473, 13.26], [4.093, 10.2, 15.592], [6.307, 0.87, 18.143], [8.807, 4.638, 17.218], [7.197, 0.763, 13.524], [7.485, 5.114, 12.158], [8.781, 3.182, 15.963], [6.338, 3.85, 13.907], [7.212, 2.088, 15.735]]}, "structure_after_r2SCAN": {"cell_angstrom": [10.5, 10.5, 29.0], "elements": "Si O O O O O Si Si Si O O Si O O O O Si O Si O O Si Si O O O Si O O Si O O Si Si O Si O Si O O Si Si Si O O O O O Si O O O O O O O O O Si O O O Si O Si O Si O O O Si O Hf Hf Hf O O O O O O O O O O O O Hf Hf Hf O O Hf Hf Hf O Hf Hf O Hf Hf O O O O O Hf O O O Hf Hf O Hf O O O Hf O Hf O O O O O O O O Hf O O O O O O Hf Hf Hf O Hf O O O O O Na O Sn O O O O Sn O O O Sn Sn Sn O O Na Sn O O", "tags": "111000101110100101011000000101000111100011001001010100101011011010010101222211222112211111121122212121211122111121112212211112222212212122211122111111111111111111111", "positions_angstrom": [[9.907, 6.628, 10.724], [9.112, 5.476, 9.891], [3.279, 9.045, 12.031], [1.648, 9.165, 5.641], [3.771, 7.743, 5.263], [7.476, 1.032, 5.904], [0.568, 3.29, 13.421], [8.667, 5.42, 8.317], [5.845, 5.07, 14.385], [7.498, 8.585, 14.054], [6.756, 4.071, 10.453], [5.131, 8.196, 6.05], [0.856, 10.223, 17.267], [7.151, 5.95, 8.197], [3.136, 3.356, 7.206], [7.802, 9.571, 9.506], [9.757, 3.975, 6.295], [6.045, 10.219, 15.988], [4.71, 3.02, 7.178], [4.94, 2.41, 11.464], [1.932, 4.185, 9.465], [0.182, 9.459, 6.257], [2.316, 7.725, 5.959], [6.136, 0.165, 7.926], [9.752, 8.157, 5.92], [8.655, 4.036, 7.483], [6.038, 0.501, 6.367], [5.748, 8.159, 11.926], [9.465, 2.635, 5.49], [1.599, 4.661, 10.962], [4.958, 1.707, 6.24], [1.26, 6.576, 5.54], [10.224, 6.617, 6.105], [4.514, 8.671, 11.015], [0.641, 3.616, 11.795], [5.939, 2.801, 10.14], [8.049, 2.09, 17.891], [5.891, 5.716, 7.208], [1.317, 1.88, 8.508], [0.708, 3.971, 7.012], [6.481, 10.507, 9.463], [2.889, 5.214, 13.422], [0.189, 0.71, 8.667], [9.818, 6.382, 7.676], [9.851, 8.09, 10.058], [0.458, 9.828, 7.833], [9.933, 0.17, 5.541], [6.856, 1.417, 10.128], [9.016, 1.282, 6.258], [1.678, 4.334, 14.064], [6.062, 6.858, 6.034], [10.265, 0.233, 10.13], [9.345, 1.273, 7.878], [4.539, 5.926, 8.1], [3.821, 7.642, 9.961], [2.402, 7.455, 7.57], [9.192, 6.667, 12.21], [9.585, 5.311, 5.367], [6.084, 7.896, 13.496], [2.958, 4.824, 11.841], [4.741, 8.423, 7.621], [5.134, 9.935, 10.224], [2.285, 8.345, 13.145], [5.104, 2.772, 8.723], [9.163, 9.53, 10.374], [5.697, 9.625, 5.544], [1.774, 3.389, 8.077], [0.934, 6.122, 10.862], [5.662, 4.224, 6.609], [4.263, 4.798, 14.17], [3.788, 7.325, 8.376], [8.748, 9.673, 11.899], [4.468, 4.727, 22.758], [7.968, 9.98, 22.776], [6.218, 2.063, 21.661], [7.968, 0.948, 21.384], [2.614, 10.108, 19.335], [4.869, 8.346, 14.432], [6.22, 8.686, 23.145], [4.469, 3.474, 21.173], [7.972, 8.729, 21.19], [9.561, 1.367, 15.78], [4.292, 4.938, 17.554], [6.216, 5.875, 23.19], [6.215, 0.629, 23.197], [4.492, 2.048, 17.624], [6.199, 2.366, 19.525], [2.689, 6.158, 18.006], [4.404, 8.901, 18.982], [6.038, 6.251, 17.652], [9.822, 9.566, 14.74], [4.468, 0.947, 21.376], [9.82, 6.186, 17.871], [0.992, 3.666, 19.092], [4.468, 9.982, 22.773], [0.968, 0.948, 21.376], [0.968, 4.729, 22.763], [8.04, 3.645, 19.132], [4.47, 8.727, 21.189], [7.904, -0.019, 15.172], [7.966, 4.727, 22.761], [2.698, 7.566, 19.516], [2.718, 0.632, 23.194], [4.496, 0.835, 13.708], [9.727, 10.027, 19.363], [0.946, 2.217, 17.675], [2.72, 7.317, 21.67], [9.714, 3.435, 23.136], [9.793, 2.34, 19.581], [9.705, 7.537, 19.47], [4.489, 3.585, 19.055], [0.951, 8.899, 19.028], [9.721, 8.688, 23.146], [7.947, 8.805, 18.942], [1.039, 4.995, 17.521], [3.831, 9.878, 17.235], [7.969, 6.203, 21.378], [9.717, 2.066, 21.665], [6.158, 10.068, 18.871], [9.72, 7.318, 21.671], [2.72, 5.876, 23.191], [2.753, 2.354, 19.486], [8.271, 10.076, 17.282], [6.394, 4.823, 18.987], [2.702, 4.842, 19.484], [2.719, 3.436, 23.128], [0.963, 3.475, 21.179], [9.719, 0.631, 23.198], [2.718, 2.064, 21.659], [7.968, 3.476, 21.176], [2.648, 1.062, 15.741], [9.718, 5.876, 23.191], [0.97, 6.2, 21.377], [9.703, 4.884, 19.369], [0.968, 8.726, 21.189], [9.77, 0.973, 17.978], [0.968, 9.982, 22.772], [6.219, 7.318, 21.669], [6.217, 3.434, 23.13], [2.655, 1.015, 17.834], [2.304, 9.356, 14.457], [7.967, 7.209, 17.578], [4.469, 6.2, 21.372], [2.718, 8.688, 23.143], [0.798, 8.435, 12.585], [2.957, 1.14, 12.017], [9.604, 3.714, 14.021], [5.95, 1.975, 13.105], [4.398, 7.422, 17.57], [6.333, 5.398, 15.863], [0.953, 7.46, 17.576], [2.656, 6.814, 13.563], [0.877, 0.359, 15.136], [0.942, 1.718, 13.6], [6.35, 6.286, 13.448], [6.188, 7.615, 19.457], [9.411, 8.394, 13.166], [4.153, 10.08, 15.236], [6.281, 1.115, 17.559], [8.717, 4.496, 17.018], [7.636, 1.039, 13.487], [7.938, 4.796, 12.048], [8.478, 3.18, 15.561], [6.694, 3.732, 13.881], [6.901, 1.953, 15.809]]}, "run_times": ["melt and quench of 2 cells with the learned potential PET-MAD, 64 runs (165 atoms): 2,116 to 9,102 s each on 4 vCPUs (AMD EPYC, Intel Xeon).", "r²SCAN relaxation, 128 runs (165 atoms): 138 to 1,027 s each on 16 vCPUs (AMD EPYC, Intel Xeon).", "HSE06 single point, 4 runs (165 atoms): 750 to 912 s each on 16 vCPUs (Intel Xeon)."]}